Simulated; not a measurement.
{"formula": "SrGaO(BO3)", "space_group": "Pbam", "property": "point defect", "of": {"defect": "O vacancy", "site": ["O", "8i", 0.0105, 0.2309, 0.2956]}, "method": {"name": "DD-RSH-CAM supercell at one k-point, with the atoms held where r²SCAN left them after a search in PBEsol, and corrected for its size", "program": "VASP 6.6.1, with our DFT code for the band gap and the permittivities, and pydefect 0.10.1 for the correction", "known_error": "Seven anion vacancies' levels were 0.2 eV from measured ones on average."}, "notes": ["Only the nearest neighbours are listed, so longer bonds may be left out.", "In our tests on nine oxides of Zn, Cd or main-group metals, DD-RSH-CAM's gap was always wider than the measured one, by 0.7 eV on average. So this gap may be too wide, and levels may lie nearer one edge or both than is given.", "The remaining notes are on the crystal's structure and ground state.", "The gap in r²SCAN is typically 20 to 30% too narrow, by our tests."], "caution": "Some of these results are doubtful; see the notes after them.", "values": {"host_band_gap_eV": 8.14, "stable_charges": [2, 0], "further_charges_may_be_stable": true, "transition_levels": [{"charges": "+2/0", "above_valence_band_eV": 5.29, "below_conduction_band_eV": 2.86}]}, "structure": {"cell": {"a": 9.036, "b": 15.44, "c": 5.912}, "sites": [["Sr", "4g", 0.0726, 0.121, 0], ["Sr", "4h", 0.2138, 0.9796, 0.5], ["Ga", "8i", 0.0379, 0.6536, 0.2493], ["B", "4g", 0.2063, 0.425, 0], ["B", "4h", 0.0178, 0.1873, 0.5], ["O", "4g", 0.1547, 0.6454, 0], ["O", "4g", 0.1614, 0.9674, 0], ["O", "4h", 0.0294, 0.0993, 0.5], ["O", "4h", 0.1229, 0.6078, 0.5], ["O", "8i", 0.0105, 0.2309, 0.2956], ["O", "8i", 0.1406, 0.4034, 0.2037]], "relaxed_in": "r²SCAN", "starting_structure": "a calculated one from the Materials Project"}, "ground_state": {"method": "r²SCAN", "program": "our DFT code", "energy_above_hull_meV_per_atom": 5, "magnetic_order": "none"}, "notes_on_the_results": {"notes": ["By its imaginary polar vibration the perfect crystal would distort at 0 K, and these numbers are for the undistorted form.", "Charges from +2 to 0 were calculated, in a supercell of 112 atoms whose images lie 10.8 Å apart. There, at one mean-value k-point, away from Γ, VASP relaxed eight defect structures with PBEsol, and then, with r²SCAN, the best at each charge that the defect held. A relaxation stops, often at its first step in the second functional, once it is predicted to gain under 4 meV more in the first or 8 meV in the second, and that gain is counted. One that runs out of steps may have up to 50 meV left. The size correction (after Kumagai and Oba) uses a static permittivity taken as 6 to 81 by axis. In our DFT code's perturbation theory with r²SCAN a polar vibration is imaginary, at 30i cm⁻¹, so the crystal has no static permittivity of its own, and that vibration is taken as real and very soft. Of three sites it is on the one that is lowest at a charge of +2, by 0.30 and 1.84 eV in PBEsol. Its other charges were started only there, and on another site its levels may differ. Of the eight sites that O has, only three were calculated.", "VASP then ran DD-RSH-CAM on three of the defect's structures and on the perfect cell, with the atoms held. Those are the states that were stable in r²SCAN or might become so, and the hybrid hasn't tested any other charge. The valence-band top is the perfect cell's highest level, moved by r²SCAN's step from its k-point to the true top, and the gap of 8.1 eV is DD-RSH-CAM's by our DFT code. DD-RSH-CAM's share of exact exchange falls from 100% at short range to 38% at long range, which is the inverse of the crystal's electronic permittivity, and is half way between at 0.4 Å.", "As the Fermi level rises through the gap, the defect's charge goes from +2 to 0. (+2/0) lies 5.29 eV above the valence-band top and 2.86 eV below the conduction-band bottom. It takes more than one electron at once (negative U), and there the charge +1 lies 0.96 eV higher. No negative state was found to be stable in the gap.", "Counting from the valence-band top, the study from r²SCAN's energies, in HSE06's gap of 5.6 eV, has (+2/0) at 3.30 eV. That puts (+2/0) 2.30 eV below HSE06's conduction-band bottom.", "At a charge of +2, one Ga atom nearby moves 1.3 Å away from the site, and then has 4 O at 1.80 to 1.98 Å. At a charge of 0, its nearest B (at first 1.38 Å away) moves about 0.2 Å inwards.", "At a charge of 0, DD-RSH-CAM leaves a force of 0.9 eV/Å, net of any in the perfect cell, on an atom, so that state might gain up to some tenths of an eV by relaxing.", "No run was made at a negative charge, since the search stops where PBEsol shows no level of the defect's own for more electrons, so such a state isn't ruled out.", "The remaining notes are on the crystal's structure and ground state.", "The crystal's relaxation began in space group P2_12_12 with 56 atoms in the primitive cell, and ended within 0.03 Å of the higher symmetry of space group Pbam.", "The crystal lies 5 meV per atom above another structure of this formula, a measured one (COD 1511162) in space group Pccn."]}, "run_times": {"this_property": ["Our DFT code, r²SCAN DFPT permittivity and Born charges with their ground state (56 atoms, 12 k-points, further k-points of its own for the field's response): 84 s on 16 vCPUs (Intel Xeon).", "Our DFT code, RPA@r²SCAN dielectric matrix at one q-point with its ground state (56 atoms, 2 k-points, 3,441 empty bands, 100 eV screening cutoff): 4.8 min on 16 vCPUs (AMD EPYC).", "Our DFT code, DD-RSH-CAM single point (56 atoms, 8 k-points): 3.4 min on 32 vCPUs (Intel Xeon).", "Our DFT code, r²SCAN single point (56 atoms, 12 k-points): 23 s on 4 vCPUs (AMD EPYC).", "Our DFT code, r²SCAN single point (56 atoms, 60 k-points): 18 s on 16 vCPUs (AMD EPYC).", "Our DFT code, HSE06 single point (56 atoms, 8 k-points): 3.3 min on 32 vCPUs (Intel Xeon).", "Our DFT code, r²SCAN single point with band energies (56 atoms, 30 k-points, bands at 4 k-points): 41 s on 16 vCPUs (Intel Xeon).", "Our DFT code, r²SCAN DFPT Γ-point phonons, permittivity and Born charges with their ground state (56 atoms, 12 k-points, further k-points of its own for the field's response): 6.4 min on 16 vCPUs (Intel Xeon).", "pydefect, finite-size charge corrections, 10 runs: 3 to 5 s each on 4 vCPUs (AMD EPYC), summing to 36 s.", "Its runs, timed or not, include those on the perfect crystal, and the semilocal search for the defect's structures."]}}